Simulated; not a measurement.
{"material": "amorphous Y₀.₇Si₀.₃O₁N₀.₄₃ on InGaAs₂", "family": "amorphous insulators on silicon, germanium and other cubic channels", "design": {"channel": "InGaAs2", "host": "Y", "guest": "Si", "share": 0.3, "nitrogen": 0.3}, "what": "band alignment of amorphous Y₀.₇Si₀.₃O₁N₀.₄₃ and InGaAs₂(001), as the mean of 10 stacks", "method": "A stack is periodic, with two abrupt interfaces on InGaAs₂(001), and has no native oxide, interlayer, hydrogen or fixed charge. Both of the channel's faces end in Ga and In. The insulator has just enough extra anions to take the electrons of the faces' cut bonds. The channel is an unstrained, ordered cell of eight atoms, and not a random alloy. The insulator was melted and quenched between the faces by the learned potential PET-MAD, with every mass set to 25 u, under restraints that keep the channel whole, its back bonds free of anions, the anions apart and the film unpolarised. Then r²SCAN relaxed it for up to about eight steps at one k-point, with the channel's inner planes held, and lined up the two sides by the potentials at their atoms. The insulator's edges are medians over 6 cells of the glass alone, which PET-MAD quenched and r²SCAN relaxed. They are from PBE0 with 1/ε∞ of exact exchange, in one snapshot of PET-MAD's zero-point and 300 K vibrations. The channel's edges are HSE06's at r²SCAN's lattice, with the valence edge raised as spin–orbit coupling raises r²SCAN's. The code is our DFT code, but for the channel's lattice and spin–orbit shift and the glass's ε∞, which are VASP's. The optical permittivity is from r²SCAN in VASP.", "check_against_measurements": {"summary": "This method failed its check, against internal photoemission from one group on 12 channels and photoemission from seven groups on silicon. Between channels, a change in the insulator's conduction edge over the channel's valence edge was 0.68 eV off (root mean square), where 0.5 was allowed and predicting no change gives 0.70. A change of insulator was 0.69 eV off for electrons, against 0.64, and 0.87 for holes, against 0.92. Without silica, both were about twice as far off as predicting no change. Against internal photoemission, the conduction edges of insulators other than silica lay 0.5 eV too low on silicon, on average, and 0.5 eV too high on germanium. Barriers for holes were 0.7 eV too high on average, and Al₂O₃'s and HfO₂'s on silicon 0.9 to 2.3 eV too high. Nine of the alloy channels weren't compared, SiGe among them. The channel's gap, which the barrier for electrons subtracts, is unchecked, as are the density, the permittivity and the bonds.", "properties": {}}, "caveats": ["The potential feels no long-range field, and it sets where the ions near the interface end up, and so the interface's dipole. Melting eight pairs again in r²SCAN moved their mean barriers by up to 0.7 eV, and the standard errors leave that out.", "A stack has a gap if r²SCAN gives it over 0.3 eV at its one k-point. The others are averaged in, and the mean is unsound if they are the majority.", "By our own rule, a cell is partly crystallised if its cations' strongest Bragg peak is over half a perfect crystal's. Glassy ones have 0.15 to 0.4 of it, and some lie between.", "The hybrid's gaps of these glasses can miss those of real films by about 2 eV either way. Silica's is 9.9 eV against a measured 8.9 (Afanas'ev and Stesmans, 2000)."], "percent_of_stacks_with_a_gap": 90.0, "channel_gap_ev": 0.52, "values": {"electron_barrier_ev": 2.56, "hole_barrier_ev": 1.503, "insulator_gap_ev": 4.583, "density_g_cm3": 4.444, "optical_permittivity": 3.965}, "standard_errors_of_sampling": {"electron_barrier_ev": 0.113, "hole_barrier_ev": 0.156, "insulator_gap_ev": 0.184, "density_g_cm3": 0.043, "optical_permittivity": 0.025}, "standard_deviation_between_stacks_ev": 0.268, "with_the_glass_edges_from": {"r2scan": {"electron_barrier_ev": 2.059, "hole_barrier_ev": 0.664}, "hse06": {"electron_barrier_ev": 2.322, "hole_barrier_ev": 1.225}, "dielectric_dependent_pbe0_at_rest": {"electron_barrier_ev": 2.678, "hole_barrier_ev": 1.638}}, "partly_crystallised_but_counted_with_the_rest": {"stacks": "0 of 10", "cells_of_the_glass": "0 of 6"}, "definitions": "The barrier for holes is the channel's valence edge less the insulator's, and that for electrons is the insulator's conduction edge less the channel's. By our own rule, the glass's valence edge passes over one filled level for every 20 anions, which in oxides usually puts it 0.2 to 0.7 eV under the highest, and with nitrogen can put it further. Its conduction edge passes over up to as many empty levels that are spread over fewer than ten atoms.", "run_times": ["r²SCAN and HSE06 on the channel's crystal in our DFT code (8 atoms): 279 s on 16 vCPUs (AMD EPYC).", "melt, quench and vibrations of the glass with PET-MAD, 6 runs (107 atoms): 1,615 to 1,729 s each on 4 vCPUs (Intel Xeon).", "r²SCAN relaxation of the glass in our DFT code, 6 runs (107 atoms): 178 to 528 s each on 16 vCPUs (AMD EPYC, Intel Xeon).", "levels of the glass in our DFT code, once with HSE06 and twice with dielectric-dependent PBE0, 6 runs (107 atoms): 208 to 391 s each on 16 vCPUs (AMD EPYC, Intel Xeon).", "melt and quench of the insulator on the channel with PET-MAD, 10 runs (245 atoms): 711 to 1,423 s each on 16 vCPUs (Intel Xeon).", "r²SCAN relaxation of the stack in our DFT code, 10 runs (245 atoms): 233 to 902 s each on 16 vCPUs (AMD EPYC, Intel Xeon)."]}